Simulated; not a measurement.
{"formula": "MnMoS4", "space_group": "Cmm2", "property": "refractive index and optical absorption", "method": {"name": "r²SCAN+rVV10 by independent particles, moved to HSE06's gap, without excitons, local fields, phonons or spin–orbit coupling", "program": "dft", "known_error": "We have no test on magnets, and in our tests on 54 other crystals with direct gaps over 1.2 eV, it missed the refractive index measured below the gap by 3% on average."}, "notes": ["In a magnet one shift for all transitions is crude, and those within an ion's own shell, which colour many such crystals, are missing. Local fields would lower the index and the absorption most for light polarised perpendicular to its layers. In our tests on four layered semiconductors, that index less the one within the layers was 0.2 to 0.6 too high, so a large birefringence may be half the real one, and a small one many times too small or of the wrong sign.", "The onsets share the error of HSE06's gap. In our tests on 44 magnetic insulators of 3d metals, HSE06 missed the measured gap, mostly an edge of absorption, by 0.7 eV on average, and was usually too wide.", "The remaining notes are on the crystal's structure and ground state.", "r²SCAN+rVV10 can choose the wrong magnetic order, or give one to a crystal that really has none."], "caution": "Some of these results are doubtful; see the notes after them.", "structure": {"cell": {"a": 3.231, "b": 12.236, "c": 5.384}, "sites": [["Mn", "2a", 0, 0, 0], ["Mo", "2b", 0, 0.5, 0.4942], ["S", "4e", 0, 0.1227, 0.6728], ["S", "4e", 0, 0.3798, 0.1503]], "relaxed_in": "r²SCAN+rVV10", "starting_structure": "a calculated one from the Open Quantum Materials Database"}, "values": {"refractive_index_at_long_wavelengths": 3.76, "electronic_permittivity": 14.2, "refractive_index_at_589_nm": 4.11, "refractive_index_at_589_nm_by_polarisation": {"along a": 4.63, "along b": 3.32, "along c": 4.28}, "birefringence_at_long_wavelengths": 0.953, "birefringence_at_589_nm": 1.308, "abbe_number": null, "onset_of_direct_absorption_at_1_per_μm_eV": 1.04, "onset_above_band_gap_eV": 0.81, "onset_of_direct_absorption_at_10_per_μm_eV": 1.45, "direct_absorption_at_589_nm_per_μm": 22, "efficiency_of_an_ideal_solar_cell_0.5_μm_thick_by_direct_absorption_percent": 1.4}, "ground_state": {"method": "r²SCAN+rVV10", "program": "dft", "energy_above_hull_meV_per_atom": 188, "magnetic_order": "antiferromagnetic"}, "notes_on_the_results": {"notes": ["Every transition is moved up by 0.33 eV, which makes the least direct gap 0.72 eV, as in HSE06. The band gap in HSE06 is 0.23 eV, and without phonons nothing is absorbed between the two.", "The transition across r²SCAN+rVV10's least direct gap is forbidden or nearly so: its Kane energy 2|p|²/m is under 0.01 eV. The first transition at that point whose mean Kane energy is 1 eV or more lies 1.56 eV higher.", "Direct absorption that is under 1 per μm, but can still matter in a thick piece, begins at the least direct gap of 0.72 eV.", "Some polarisation reaches 1 per μm at 0.84 eV, and at 1.16 eV all of them do, a spread of 0.32 eV. By axis, it is first reached at 0.84 eV along a, 1.02 eV along b and 1.14 eV along c. In between, the strongest absorption falls back to 1.2 per μm, at 1.02 eV.", "Up to 8 eV, the mean ε₂, smoothed by 0.1 eV, has peaks of 15 at 2.7 eV and 12 at 4.9 eV.", "Light of 589 nm lies above the direct gap, so the index there is the real part of a complex one, which we haven't tested and which can change fast with the wavelength. The mean index rises by 0.1304 from 656 to 486 nm, for an Abbe number of 23.9, which doesn't count, since the crystal absorbs at or near those wavelengths.", "Sunlight (AM1.5G) offers 69.0 mA/cm² above the band gap of 0.23 eV, of which a film 500 nm thick on a mirror, with no reflection at its front, absorbs 48.6 by direct transitions. With only the radiative loss of a perfect absorber with that gap, a film's efficiency would be 1.4%. With so indirect a gap a real film also absorbs with a phonon's help, as silicon does, and could be far more efficient.", "HSE06 can hold up moments and open a false gap in a compound of a 4d or 5d metal that is really a metal, as many ruthenates and molybdates are.", "The remaining notes are on the crystal's structure and ground state.", "Calculated moments can open a gap as narrow as this crystal's in one that is really a metal, as r²SCAN's do in TaSe₂, though a real gap may also be wider."]}, "run_times": {"this_property": ["HSE06 single point with band energies, 5 runs (12 atoms, 30 k-points, spin-polarised): from 29 s to 40 s (both of those: bands at 10 k-points) on 16 vCPUs (AMD EPYC), summing to 2.8 min.", "PBEsol+U single point, 6 runs (12 atoms, 18 k-points, spin-polarised): 7 to 29 s each on 4 vCPUs, summing to 2.1 min.", "PBEsol+U search for the lowest filling of the orbitals (12 atoms, 18 k-points, spin-polarised, light settings): 48 s on 4 vCPUs (Intel Xeon).", "r²SCAN+rVV10 single point with independent-particle optics (12 atoms, 400 k-points, 116 bands, k·p interpolation between the k-points, spin-polarised): 83 s on 16 vCPUs (AMD EPYC).", "r²SCAN+rVV10 single point with independent-particle optics (12 atoms, 400 k-points, 1 k-point for the optics, 35 empty bands, spin-polarised): 1.7 min on 16 vCPUs (AMD EPYC).", "Together these used 1.8 vCPU-hours."]}}